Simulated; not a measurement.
{"step": "MoOCl4* → MoCl4* + O*", "covered_by": "B*, 18 in the cell, or 16.2 a nm²", "face": "Mo(321)", "about": "Part of a network of reactions for the thermal atomic layer deposition of Mo on itself. The slab was cut from the crystal at rev-vdW-DF2's lattice (a = 3.149 Å), and is 8.2 Å thick, with its lowest 45% of atoms held. It has narrow (110) terraces, between close-packed steps. In rev-vdW-DF2's tests of this slab with Cl, CO and an adatom, a finer k-mesh than the energies' moved an energy of adsorption by up to 0.02 eV (0.9%), a wider cell (where the site was the same) by 0.010 eV (0.5%), and more held layers by 0.007 eV (0.4%), where the percentages are of those energies' mean size.", "method": "Plane-wave PAW DFT in our DFT code. rev-vdW-DF2 made the structures and vibrations, from starts that learned potentials proposed, and r²SCAN+rVV10, optB88-vdW and RPBE are single points on those structures. optB88-vdW is close kin to rev-vdW-DF2, so their agreement shows little. RPBE has no dispersion, so it binds large fragments too weakly, to the slab and to each other. A star marks what is adsorbed. Energies are electronic, with no zero-point energy unless they say so. PET-MAD ran with D3 dispersion. The slab is Mo66, with its lowest 30 atoms held, in a cell of 1.11 nm² by 25 Å, with a dipole correction. Its k-mesh is 2×2 shifted for structures and 3×3 for energies, which are extrapolated from a Gaussian smearing of 0.2 eV. Each energy had a search for lower electronic states. rev-vdW-DF2's also tested for a magnet, and the other methods have spin only where it found one. In a bond or a structure the slab's atoms are marked (s) and the layer's (l), and z is from the slab's highest atom under the layer alone. Atoms count as bonded within 1.22 times the sum of their covalent radii plus 0.1 Å, and hollows of different stacking aren't told apart. Wavenumbers are with the slab held still, so by the reduced mass the stretch of a bond to one of its atoms is too low, by up to about half where that atom is much the lighter. The layer is held still too, so the stretch of a heavy atom's bond to one of its light atoms can be several times too low. The layer serves as the surface. Its atoms stay near their places in the lowest arrangement found in which all touch the slab, and none of the slab's moves by over about 1.8 Å. Each energy is taken against that layer alone. Whatever the equation names is added to the whole layer. Whether such a layer would form, or last at a process's temperature, isn't tested here. Each reactant and product is at its lowest found, in a cell of its own with the whole layer.", "the_layer_alone_in_rev-vdW-DF2": {"copies_by_their_bonds": {"B to 3 Mo": 10, "B to 4 Mo": 6, "B to 5 Mo": 2}, "contacts_of_bonding_length_between_copies": {"B–B": 26}, "it_rebuilds_the_face": "It moves atoms of the slab by up to about 1.2 Å."}, "search": "The learned potential PET-MAD began 18 scans and 40 guesses with the bonds half made, and refined the lowest. DFT tried 2 of its lowest paths, and a lower one may exist. Moves between sites are taken to be faster than the step.", "known_errors": ["Against 15 barriers of small molecules on Ru, Rh, Ir and NiAl, derived from measurements (three are those of functionals that match molecular beams, one of them RPBE), the mean absolute error was 0.41 eV (46% of the mean size) in rev-vdW-DF2, 0.50 (55%) in r²SCAN+rVV10, 0.35 (39%) in optB88-vdW and 0.16 (18%) in RPBE. On average rev-vdW-DF2 put the 7 from the gas 0.56 eV (77%) too low, the 5 splittings on the surface 0.29 eV (31%) too low and the 3 recombinations 0.28 eV (22%) too high. In rev-vdW-DF2, 29 differences between them of over 0.2 eV (0.87 on average) were 58% off, and 86% had the right sign. So rev-vdW-DF2 missed our pass mark (0.2 eV and 25%, with differences under 50% off and 85% right in sign). RPBE met it. Trends between faces are barely tested. No measured case had a halogen, a precursor or a large ligand, or was on Mo or a silicide.", "In all 26 whole reactions that were checked against tabulated enthalpies (of metal halides, carbonyls and RuO₄), all four methods put the way from the gaseous precursor to the film too far uphill, by a mean 1.6 to 1.9 eV a molecule (47% to 57% of the mean size). Their spread doesn't show this error, and how it's shared among the steps is unknown.", "That check is of clean faces. Among spectators only two values were checked, water's binding among O on Ru and CO's barrier to burning among O on Rh (with 0.44 of a layer, against the measured 0.5), and the mean absolute error was 0.18 eV (20% of the mean size) in rev-vdW-DF2, 0.33 (37%) in r²SCAN+rVV10, 0.18 (21%) in optB88-vdW and 0.27 (30%) in RPBE. These are too few for a pass.", "A lower arrangement may exist. A fragment that is no step's reactant has seldom had such a start.", "Of 161 random states and tops on covered faces, a search twice as long from another seed found one lower by over 0.1 eV for 29 (18%), by 1.12 eV at most, and only a higher one for 25. It found one for 1 of the 2 that had none.", "In 14 random cases with no spin in the narrower cells, VASP's r²SCAN+rVV10 gave the saddles' heights over their two ends within 0.008 eV of this program's on average (1.0% of their mean size), and 0.04 eV at worst."], "outcome": "On the lowest proposed path DFT found no saddle, and its start relaxed straight to the products. The top is no stationary point: DFT relaxed it with its reacting coordinates held where PET-MAD's path was highest, and with springs on any other bond within the adsorbate that was about to part.", "top_above_the_reactants_eV": {"covered": {"r²SCAN+rVV10": 0.48, "optB88-vdW": 0.58, "RPBE": 0.9}}, "top_above_the_free_molecule_eV": {"covered": {"r²SCAN+rVV10": -3.52, "optB88-vdW": -3.27, "RPBE": -1.14, "signs": "agree"}}, "rates": {"about": "By transition-state theory, at kT/h over the highest in free energy of the top and the two sides, with no tunnelling, diffusion or count of equivalent paths. Where two fragments meet, a constant is per site, and is to be multiplied by both coverages. The adsorbate's atoms vibrate harmonically on a rigid slab, with imaginary modes and those under 50 cm⁻¹ raised to that, which understates the entropy of what is loosely bound. They leave out the layer's own vibrations and the entropy of its arrangements. The products apart have no energy here, so no rise to them is counted.", "°C": [200, 300, 400], "forward": {"rev-vdW-DF2_zero_point_change_to_the_top_eV": -0.02, "rev-vdW-DF2_prefactor_over_the_top_at_300_°C_per_s": "1.7e+12", "log10_rate_constant_per_s": {"rev-vdW-DF2": [6.5, 7.5, 8.2], "r²SCAN+rVV10": [7.4, 8.2, 8.8], "optB88-vdW": [6.2, 7.3, 8.0], "RPBE": [2.9, 4.5, 5.7], "range": [4.5, 3.7, 3.1], "range_without_RPBE": [1.2, 0.9, 0.8]}}, "from_the_gas": {"about": "Of an ideal gas that is trapped at every collision, and then either leaves or takes this step, on 15 sites a nm².", "collisions_per_site_and_s_at_10_Pa": [5100.0, 4600.0, 4300.0], "log10_chance_per_collision": {"rev-vdW-DF2": [0.0, 0.0, 0.0], "r²SCAN+rVV10": [0.0, 0.0, 0.0], "optB88-vdW": [0.0, 0.0, 0.0], "RPBE": [0.0, 0.0, 0.0], "range": [0.0, 0.0, 0.0], "range_without_RPBE": [0.0, 0.0, 0.0]}}}, "in_rev-vdW-DF2": {"apart": {"MoOCl4*": "Mo to 2 B and 2 Mo; Cl to 1 B; Cl to 1 Mo (×2); O to 1 B", "MoCl4*": "Mo to 2 B and 2 Mo; Cl to 1 Mo (×2); Cl to 1 B"}, "along_the_path": {"top": {"eV_against_the_top_on_the_structures_mesh": 0.0, "parting_Mo1–O6_Å": 2.83, "bonded": "Mo to 3 B and 1 Mo; Cl to 1 Mo; Cl to 2 Mo; O to 3 Mo"}, "after": {"eV_against_the_top_on_the_structures_mesh": 0.0, "parting_Mo1–O6_Å": 3.03, "bonded": "Mo to 3 B and 1 Mo; Cl to 1 Mo; Cl to 2 Mo; O to 3 Mo"}}, "at_the_top": {"bonds_to_the_slab_Å": {"Mo1–B(l)": [2.13, 2.39, 2.44], "Mo1–Mo(s)": [3.08], "Cl3–Mo(s)": [2.44], "Cl5–Mo(s)": [2.56, 2.68], "O6–Mo(s)": [1.97, 2.07, 2.09]}, "own_bonds_Å": {"Mo1–Cl2": 2.34, "Mo1–Cl3": 2.64, "Mo1–Cl4": 2.31, "Mo1–Cl5": 2.5}, "bader_charge_e": -1.52, "bader_charges_e": {"Mo1": 1.42, "Cl2": -0.46, "Cl3": -0.47, "Cl4": -0.45, "Cl5": -0.51, "O6": -1.04}, "work_function_eV": {"the_layer_alone": 5.0, "with_it": 5.85}, "wavenumbers_cm-1": "42 64 70 95 120 138 153 163 171 183 228 251 269 332 359 377 426 516", "structure_Å": "Mo1 0.00 0.00 1.63; Cl2 0.31 -1.86 3.02; Cl3 -2.51 -0.37 2.35; Cl4 -0.14 1.59 3.29; Cl5 2.39 0.73 1.64; O6 0.10 2.57 0.45; Mo(s) 0.96 0.06 -1.30; B(l) -1.27 0.27 -0.07; B(l) -0.74 -1.33 -0.22; B(l) 0.96 -1.62 0.08; Mo(s) -3.52 -0.60 0.15; Mo(s) 2.07 2.43 -0.24; Mo(s) 4.04 0.40 -0.44; Mo(s) -0.74 2.00 -1.35; Mo(s) 0.06 4.37 -0.36"}}, "notes": ["The clean face's top is no saddle."], "doubts": ["Some of these results are doubtful; see the notes after them."], "notes_on_the_results": {"doubts": ["On PET-MAD 16 of 112 starts of MoOCl4* broke up, so it may split as it lands. Its state is only the lowest that stayed whole.", "On PET-MAD 50 of 64 starts of MoOCl4* on the clean face broke up, so it may split as it lands. Its state is only the lowest that stayed whole.", "MoCl4* has a pose 0.40 eV lower in rev-vdW-DF2 that counts as broken, though its Mo–Cl distance is only 3.18 Å, so its energy depends on where a bond is taken to end.", "In rev-vdW-DF2 4 of 6 starts of MoCl4* didn't stay as they were. The lowest of those became MoCl3* + Cl*, 0.40 eV below the given state, which may be short-lived.", "On PET-MAD 13 of 112 starts of MoCl4* broke up, so it may split as it lands. Its state is only the lowest that stayed whole.", "In rev-vdW-DF2 1 of 5 starts of MoCl4* on the clean face didn't stay as they were. The lowest of those became MoCl2* + 2 Cl*, 1.58 eV below the given state, which may be short-lived.", "On PET-MAD 82 of 112 starts of MoCl4* on the clean face broke up, so it may split as it lands. Its state is only the lowest that stayed whole."]}, "run_times": ["a search for a fragment's layers with the learned potential PET-MAD (92 atoms): 2,033 s on 16 vCPUs (AMD EPYC).", "anneals by molecular dynamics, and relaxations with a learned potential, and not DFT (84 atoms): 122 s on one shared H100.", "relaxations with a learned potential, and not DFT (84 atoms): 2 s on one shared H100.", "rev-vdW-DF2 relaxation of a slab in our DFT code, 5 runs (84 atoms): 94 to 237 s each on 16 vCPUs (AMD EPYC, Intel Xeon).", "rev-vdW-DF2 single point on a slab in our DFT code, with a search for lower electronic states, 4 runs (84 to 90 atoms): 40 to 890 s each on 16 vCPUs (AMD EPYC, Intel Xeon).", "a search for a fragment's poses with the learned potential PET-MAD (90 atoms): 1,450 s on 16 vCPUs (Intel Xeon).", "a search for a step's saddles with the learned potential PET-MAD (90 atoms): 955 s on 16 vCPUs (AMD EPYC).", "rev-vdW-DF2 search for a saddle and its ends in our DFT code, with the learned potential PET-MAD choosing the steps (90 atoms): 1,850 s on 16 vCPUs (Intel Xeon).", "r²SCAN+rVV10 single point on a slab in our DFT code, with a search for lower electronic states, 2 runs (84 to 90 atoms): 189 to 192 s each on 16 vCPUs (AMD EPYC).", "optB88-vdW single point on a slab in our DFT code, with a search for lower electronic states, 2 runs (84 to 90 atoms): 105 to 145 s each on 16 vCPUs (Intel Xeon).", "RPBE single point on a slab in our DFT code, with a search for lower electronic states, 2 runs (84 to 90 atoms): 48 to 61 s each on 16 vCPUs (AMD EPYC, Intel Xeon).", "rev-vdW-DF2 force constants of an adsorbate by finite differences in our DFT code (90 atoms): 943 s on 16 vCPUs (Intel Xeon)."]}